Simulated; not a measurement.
{"formula": "CaWO4", "space_group": "I4_1/a", "property": "sound speeds, the Debye temperature, and rough estimates of the thermal conductivity", "method": {"name": "Christoffel's equation for sound, starting from the crystal as relaxed in r²SCAN+rVV10", "program": "dft", "run_in": "r²SCAN+rVV10", "by_quantity": ["Debye temperature, longitudinal speed of sound, transverse speed of sound: r²SCAN+rVV10, from the elastic constants"], "in_general": "The elastic constants, from strained cells in the ground state's own method, give the speeds and the Debye temperature. Cahill's model gives the conductivity of a glass, and Slack's formula a rough one for the crystal, with no scattering calculated and the anharmonicity guessed from Poisson's ratio. In our test on 51 measured crystals, with r²SCAN's elastic constants, Slack's was typically off by a factor of 2.6, either way. The ground state's own program gives the stresses. Our own scripts fit the elastic constants to them, and apply the published formulas."}, "structure": {"origin_choice": 2, "cell": {"a": 5.217, "c": 11.263}, "sites": [["Ca", "4a", 0, 0.25, 0.125], ["W", "4b", 0, 0.25, 0.625], ["O", "16f", 0.156, 0.0086, 0.7116]], "relaxed_in": "r²SCAN+rVV10", "starting_structure": "a measured one from the Crystallography Open Database"}, "values": {"longitudinal_sound_speed_of_a_polycrystal_in_km/s": 4.77, "shear_sound_speed_of_a_polycrystal_in_km/s": 2.51, "Debye_mean_of_the_sound_speeds_in_km/s": 2.78, "highest_sound_speed_in_any_direction_in_km/s": 5.41, "lowest_sound_speed_in_any_direction_in_km/s": 1.85, "acoustic_impedance_of_a_polycrystal_in_MRayl": 29.8, "Debye_temperature_from_the_elastic_constants_in_K": 354, "least_lattice_thermal_conductivity_at_300_K_by_Cahill's_model_in_W/(m_K)": 0.9, "lattice_thermal_conductivity_at_300_K_by_Slack's_formula_in_W/(m_K)": 3.0}, "notes_on_the_results": {"notes": ["Sound, from the elastic constants by the DFT code's r²SCAN+rVV10: in a polycrystal 4.77 km/s lengthwise and 2.51 in shear, from a bulk modulus of 89.4 GPa, a shear modulus of 39.4 GPa and a density of 6.24 g/cm³. Its acoustic impedance is 29.8 MRayl.", "The three waves' speeds in km/s are 5.14, 2.51 and 2.39 along a; 4.77, 2.39 and 2.39 along c. Over all directions they range from 1.85 to 5.41.", "Debye temperature: 354 K, from a mean speed of 2.78 km/s, which is over the single crystal's directions and weights the slowest waves most.", "Cahill's model gives 0.90 W/(m K) at 300 K for the conductivity that its lattice would have as a glass, which is roughly the least that it could have.", "Slack's formula gives 3 W/(m K) at 300 K, for 12 atoms in the primitive cell and a Grüneisen parameter of 1.82, which is only guessed from Poisson's ratio, 0.31. No scattering of phonons was calculated."]}, "run_times": {"this_calculation": ["r²SCAN+rVV10 relaxation in a fixed cell for the elastic constants, 5 runs (12 atoms, 128 k-points): from 19 s (2 steps) to 1.8 min (6 steps) on 16 vCPUs (Intel Xeon), summing to 5.1 min."]}}